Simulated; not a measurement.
{"material": "amorphous SrTiO₃", "defect": "interstitial Al", "method": "These results are calculated by density functional theory, in the hybrid HSE06 unless a key names another functional. The film is modelled by 6 periodic cells, with no surface, which were chosen from 8 for a low energy and a wide gap. First the learned potential PET-MAD-S 1.6 quenched them from the melt at about 60 K/ps, with springs to keep hot anions from pairing. r²SCAN then aged each by keeping whichever of over 100 local disturbances lowered it, and r²SCAN+rVV10 relaxed it to zero stress. Plain r²SCAN then relaxed its atoms once more. Each site is a random hollow of a cell. The film only relaxes about the defect, and isn't melted or annealed with it, so an impurity that was there during growth may be bonded otherwise. The search can move the defect by a bond or more, and to another place at each charge. Our plane-wave PAW DFT code relaxed each charge at fixed volume and spin, first in r²SCAN (500 eV) from distorted starts and from the neighbouring charges' structures, and then in HSE06 (450 eV) from the best of those, at Γ. Spin–orbit coupling and zero-point motion are left out. Charged cells have Kumagai and Oba's correction, and vertical levels that of Gake et al., both in our own code, with the film's dielectric constants from perturbation theory in r²SCAN, at Γ in one to three of its cells. A carrier that is trapped away from the defect gets a point charge of its own, even in a neutral cell. Where such a neutral has one pair and no spin, the defect's point charge is shifted by the dipole of the ions' moves. With a distant carrier the correction is rough, and can be off by more than the error stated below.", "known_error": "In our tests, mostly on vacancies, H and main-group guests in oxides and nitrides, a site's thermodynamic level in HSE06 moved by 0.05 eV in VASP at the same structures (root mean square), by 0.2 in a cell four times as large, and by 0.2 with 60% more starts, which moved a mean of six sites by 0.1. Most hardly moved, and a few by 1 eV or more. Those starts moved HSE06's vertical levels by 0.4 eV, and formation energies in both HSE06 and r²SCAN by 0.2, apart from two sites in Si₃N₄. Where we compared them, HSE06's gaps of such cells lay from about 1.5 eV under measured ones (SiO₂ and AlN) to about 1 over (Nb₂O₅), so whether a level near an edge is in a real film's gap isn't settled.", "check_against_measurements": "In HSE06, eleven vertical levels in amorphous oxides were 0.9 eV from measured absorption, photoemission and detrapping energies (root mean square), which misses our bar of 0.6, though an absorption also has the attraction that these leave out. The error in a change was 1.2 eV, against 2.1 for predicting none. HSE06's thermodynamic levels in two silicate glasses failed against redox potentials in melts: under 80% of pairs were in order, and changes were worse than predicting none. A melt compensates each charge and these cells don't, and the errors follow the defect's charge, by about 1 eV for each unit.", "definitions": "A level is the Fermi level at which two relaxed charges are equal in energy, whatever barrier lies between them. A vertical level keeps the atoms of its first charge, and has no attraction between electron and hole. Each method's edges are its own highest filled and lowest empty levels of the same cell with nothing added. They can be tail states, and they and the film's own traps can lie on the miscoordinated atoms that a fast quench leaves. U is the level at which a charge gains an electron less that at which it loses one. It is given only at sites where every carrier is on or beside the defect, and the spin on the Al changes in both steps with no bond between anions made or broken, so its mean needn't be the difference of the mean levels. A carrier counts as spread if under about half of it lies in a sphere of 15 atoms' volume. So small a cell can't hold a shallow, hydrogen-like state. A state with no unpaired electron is spin-restricted. Each method has its own state of each charge, which is the lowest that it found before any correction, except that one with a spread carrier has to be 0.7 eV lower to count, and one with a carrier trapped elsewhere 0.5 eV. Charges that weren't tried can be lower, as the film itself can trap further carriers. A bond is any contact within 0.45 Å of the covalent radii's sum that no third atom bridges at over 80°. But two cations, or two anions, that have two N or O neighbours in common count as bonded only if they share a filled orbital near the gap. Formation energies have the Fermi level at the method's own valence edge, and exchange atoms with fcc Al. They leave out what the glass itself gained, where undoing the defect shows a gain. If the Al held all the change, its formal valence would be the charge. An atom's spin or share is that in its Voronoi cell. Where a state lists contacts between the film's cations, two that have an N or O neighbour in common appear only if they share a filled orbital near the gap. A real bond can be missing from that list.", "charges_tried": ["+3", "+2", "+1"], "site": "5 of 6", "place_angstrom": [8.2, 7.65, 11.35], "the_host_cells_atoms_by_number_of_bonds_in_r2scan": {"O": {"3": 14, "4": 40, "5": 9}, "Sr": {"4": 1, "6": 6, "7": 7, "8": 6, "9": 1}, "Ti": {"4": 6, "5": 13, "6": 2}}, "structure_before_relaxing_made_from_the_r2scan_host": {"lattice_angstrom": [[11.443, -0.013, 0.258], [-0.013, 11.755, 0.072], [0.257, 0.072, 11.609]], "positions_angstrom": {"O1": [4.34, 10.7, 6.06], "O2": [10.45, 4.38, 7.24], "O3": [7.35, 6.31, 5.52], "O4": [7.65, 3.07, 11.07], "O5": [8.43, 11.63, 3.08], "O6": [7.94, 4.73, 8.48], "O7": [0.7, 8.06, 2.17], "O8": [5.87, 0.9, 9.44], "O9": [1.6, 5.86, 6.23], "O10": [5.64, 9.7, 1.68], "O11": [1.73, 10.76, 7.33], "O12": [8.86, 8.79, 3.14], "O13": [4.1, 3.38, 1.82], "O14": [6.1, 6.74, 1.42], "O15": [4.25, 10.27, 8.9], "O16": [2.01, 8.02, 4.52], "O17": [1.62, 9.99, 0.01], "O18": [11.07, 3.3, 2.22], "O19": [4.12, 8.38, 11.64], "O20": [3.61, 1.68, 7.8], "O21": [8.29, 1.1, 8.62], "O22": [6.29, 0.63, 0.4], "O23": [1.92, 2.21, 3.44], "O24": [10.92, 5.05, 10.88], "O25": [8.32, 4.06, 1.99], "O26": [9.1, 7.48, 9.55], "O27": [6.93, 8.7, 7.88], "O28": [6.78, 1.25, 5.83], "O29": [1.42, 7.29, 11.26], "O30": [10.83, 2.08, 9.35], "O31": [1.5, 4.2, 8.92], "O32": [3.28, 1.31, 10.6], "O33": [2.77, 9.96, 2.52], "O34": [6.41, 3.87, 4.33], "O35": [11.38, 11.18, 10.35], "O36": [10.83, 11.77, 7.63], "O37": [3.12, 6.99, 1.96], "O38": [9.72, 2.62, 4.62], "O39": [10.05, 9.52, 0.48], "O40": [3.29, 8.16, 7.22], "O41": [9.75, 6.94, 1.4], "O42": [9.05, 0.6, 10.99], "O43": [6.82, 9.38, 10.59], "O44": [9.16, 10.25, 9.05], "O45": [3.76, 3.14, 5.32], "O46": [4.75, 3.79, 9.49], "O47": [4.45, 5.95, 5.08], "O48": [1.23, 6.91, 8.7], "O49": [-0.01, 8.61, 6.85], "O50": [5.95, 3.65, 6.85], "O51": [1.03, 10.86, 4.77], "O52": [1.07, 2.55, 6.78], "O53": [9.89, 10.51, 5.44], "O54": [0.07, 0.87, 0.72], "O55": [2.14, 4.75, 11.5], "O56": [11.34, 10.33, 2.57], "O57": [6.95, 10.01, 5.02], "O58": [4.85, 1.55, 3.76], "O59": [4.7, 8.03, 3.62], "O60": [6.16, 5.99, 10.2], "O61": [2.41, 4.99, 3.53], "O62": [5.42, 6.05, 7.55], "O63": [10.15, 5.37, 3.9], "Sr64": [5.04, 10.84, 3.7], "Sr65": [5.62, 8.16, 5.9], "Sr66": [10.92, 0.76, 3.5], "Sr67": [7.92, 6.43, 3.09], "Sr68": [4.25, 5.22, 0.27], "Sr69": [1.53, 0.77, 8.87], "Sr70": [3.31, 4.34, 7.3], "Sr71": [9.17, 6.46, 7.28], "Sr72": [0.46, 4.13, 4.95], "Sr73": [6.42, 2.5, 1.97], "Sr74": [8.48, 2.77, 6.85], "Sr75": [2.6, 0.95, 5.59], "Sr76": [4.97, 7.93, 9.34], "Sr77": [6.53, 11.28, 7.51], "Sr78": [7.78, 10.48, 0.9], "Sr79": [8.44, 5.74, 11.17], "Sr80": [11.22, 8.72, 9.87], "Sr81": [4.69, 10.92, 11.26], "Sr82": [1.95, 2.4, 0.84], "Sr83": [0.48, 5.67, 1.74], "Sr84": [10.16, 2.73, 11.69], "Ti85": [7.4, 1.41, 10.54], "Ti86": [1.54, 7.42, 6.98], "Ti87": [4.41, 1.97, 9.35], "Ti88": [3.33, 3.31, 3.5], "Ti89": [9.64, 3.79, 3.23], "Ti90": [9.81, 0.26, 9.21], "Ti91": [7.98, 8.91, 9.33], "Ti92": [11.54, 3.4, 8.27], "Ti93": [1.34, 9.54, 3.39], "Ti94": [11.37, 10.42, 6.56], "Ti95": [3.36, 10.01, 7.39], "Ti96": [6.2, 4.89, 8.77], "Ti97": [5.63, 2.43, 5.22], "Ti98": [8.51, 10.29, 4.24], "Ti99": [2.12, 8.31, 0.69], "Ti100": [4.94, 8.05, 1.75], "Ti101": [3.2, 6.8, 3.87], "Ti102": [0.03, 10.91, 0.3], "Ti103": [1.11, 5.52, 10.19], "Ti104": [10.31, 8.51, 1.99], "Ti105": [5.98, 5.17, 5.72], "Al106": [8.2, 7.65, 11.35]}}, "gap_in_hse06_ev": 4.97, "gap_in_r2scan_ev": 3.64, "levels": [{"charges": "+3/+2", "above_valence_edge_in_hse06_ev": 3.48, "below_conduction_edge_in_hse06_ev": 1.49, "above_valence_edge_in_r2scan_ev": 2.87, "notes_on_hse06": ["Here a carrier lies mainly on the film's atoms beyond the defect's first neighbours at charge +2, in a trap that the film has anyway or that the defect made."]}, {"charges": "+2/+1", "above_valence_edge_in_hse06_ev": 3.82, "below_conduction_edge_in_hse06_ev": 1.15, "above_valence_edge_in_r2scan_ev": 3.21, "notes_on_hse06": ["Here a carrier lies mainly on the film's atoms beyond the defect's first neighbours at charge +2 and +1, in a trap that the film has anyway or that the defect made."]}], "states_in_hse06": [{"charge": "+3", "unpaired_electrons": 0, "lowest_of_the_charges_tried_at_fermi_levels": "below 3.48 eV", "formation_energy_in_r2scan_ev": -9.66, "correction_included_in_hse06_ev": 0.92, "bonds_of_the_added_Al": "O at 1.72, O at 1.73, O at 1.79, O at 1.80 Å", "unpaired_electrons_tried_in_either_method": [0], "starts": {"HSE06": 1, "r²SCAN": 11}, "largest_force_ev_per_angstrom": 0.02, "relaxed_positions_of_atoms_that_moved_over_0.15_angstrom": {"O1": [4.61, 10.93, 6.31], "O4": [7.79, 3.13, 10.98], "O5": [8.31, 11.37, 3.26], "O6": [7.73, 5.01, 8.63], "O7": [0.7, 7.89, 1.97], "O8": [5.94, 1.01, 9.35], "O9": [1.81, 5.91, 5.93], "O10": [5.5, 10.08, 1.81], "O11": [1.84, 10.96, 7.12], "O12": [9.05, 8.56, 3.35], "O14": [5.93, 7.2, 1.71], "O15": [3.76, 10.23, 9.1], "O16": [1.76, 8.01, 4.53], "O17": [1.54, 9.73, -0.07], "O18": [10.99, 3.14, 2.26], "O19": [4.32, 8.4, 11.71], "O20": [3.58, 1.82, 7.91], "O21": [8.45, 1.2, 8.6], "O22": [6.34, 0.74, 0.28], "O24": [11.01, 5.18, 10.88], "O26": [9.08, 7.5, 9.32], "O27": [6.51, 8.9, 8.32], "O28": [6.71, 1.32, 5.69], "O29": [2.06, 7.0, 11.19], "O30": [10.99, 1.93, 9.4], "O33": [2.8, 9.61, 2.28], "O34": [6.37, 4.08, 4.24], "O36": [10.82, 11.47, 7.76], "O37": [3.21, 7.08, 2.34], "O40": [3.24, 8.34, 7.01], "O43": [7.13, 8.95, 11.11], "O44": [8.83, 10.33, 9.19], "O47": [4.44, 6.15, 4.93], "O48": [1.48, 6.93, 8.55], "O50": [5.95, 3.78, 6.72], "O51": [1.28, 10.81, 4.62], "O53": [10.21, 10.63, 5.32], "O54": [0.08, 0.69, 0.72], "O55": [2.0, 4.46, 11.49], "O56": [11.38, 10.17, 2.59], "O57": [7.38, 9.9, 5.48], "O58": [4.86, 1.73, 3.66], "O59": [4.88, 8.85, 4.07], "O60": [5.93, 6.38, 10.53], "O61": [2.26, 4.87, 3.44], "O62": [5.16, 6.12, 7.68], "Sr64": [5.78, 11.2, 4.05], "Sr65": [5.72, 8.23, 6.15], "Sr68": [3.84, 5.39, 0.62], "Sr69": [1.67, 0.58, 9.01], "Sr73": [6.32, 2.66, 1.74], "Sr76": [3.86, 7.76, 9.33], "Sr77": [6.82, 11.35, 7.53], "Sr78": [7.78, 10.63, 1.0], "Sr79": [8.66, 5.64, 11.02], "Sr82": [1.94, 2.22, 0.86], "Sr83": [0.25, 5.5, 1.62], "Ti86": [1.61, 7.47, 6.8], "Ti88": [3.34, 3.17, 3.45], "Ti91": [7.86, 8.85, 9.43], "Ti92": [11.57, 3.23, 8.23], "Ti94": [11.57, 10.42, 6.54], "Ti95": [3.43, 10.17, 7.37], "Ti96": [6.03, 5.23, 8.97], "Ti97": [5.64, 2.59, 5.13], "Ti98": [8.75, 10.09, 4.4], "Ti100": [4.67, 8.62, 2.41], "Ti101": [2.84, 6.49, 4.1], "Ti102": [-0.01, 10.75, 0.3], "Ti103": [1.24, 5.41, 10.17], "Al106": [6.0, 7.77, 11.67]}}, {"charge": "+2", "unpaired_electrons": 1, "carriers": "some trapped elsewhere in the film", "lowest_of_the_charges_tried_at_fermi_levels": "above 3.48 eV and below 3.82 eV", "formation_energy_in_r2scan_ev": -6.79, "correction_included_in_hse06_ev": 0.55, "bonds_of_the_added_Al": "O at 1.72, O at 1.74, O at 1.76, O at 1.80 Å", "atoms_with_most_spin": [{"atom": "Ti99", "spin": 0.79, "from_the_added_atom_angstrom": 3.7, "bonds": "O at 1.89, O at 2.02, O at 2.06, O at 2.09, O at 2.12, O at 2.17 Å"}], "other_minima": [{"uncorrected_energy_over_this_in_hse06_ev": 0.22, "unpaired_electrons": 1}], "unpaired_electrons_tried_in_either_method": [1], "starts": {"HSE06": 4, "r²SCAN": 21}, "largest_force_ev_per_angstrom": 0.018, "relaxed_positions_of_atoms_that_moved_over_0.15_angstrom": {"O1": [4.59, 10.91, 6.29], "O2": [10.41, 4.24, 7.31], "O4": [7.78, 3.13, 10.97], "O5": [8.26, 11.37, 3.23], "O6": [7.72, 4.99, 8.59], "O7": [0.59, 7.86, 2.11], "O8": [5.94, 1.0, 9.32], "O9": [1.79, 5.9, 5.91], "O10": [5.5, 10.07, 1.76], "O11": [1.82, 10.94, 7.12], "O12": [9.01, 8.57, 3.35], "O14": [5.91, 7.16, 1.66], "O15": [3.74, 10.22, 9.08], "O16": [1.8, 8.02, 4.56], "O17": [1.55, 9.83, -0.07], "O18": [10.95, 3.13, 2.31], "O19": [4.35, 8.37, 11.64], "O20": [3.56, 1.79, 7.9], "O21": [8.45, 1.2, 8.6], "O22": [6.33, 0.72, 0.25], "O26": [9.11, 7.49, 9.28], "O27": [6.53, 8.89, 8.3], "O28": [6.7, 1.32, 5.69], "O29": [2.01, 6.92, 11.13], "O30": [11.01, 1.94, 9.4], "O33": [2.82, 9.65, 2.37], "O34": [6.37, 4.08, 4.25], "O35": [11.32, 11.03, 10.34], "O36": [10.81, 11.51, 7.73], "O37": [3.19, 7.08, 2.35], "O38": [9.6, 2.51, 4.66], "O40": [3.23, 8.34, 6.99], "O41": [9.61, 6.87, 1.35], "O43": [7.19, 8.86, 11.1], "O44": [8.83, 10.33, 9.17], "O47": [4.42, 6.13, 4.93], "O48": [1.42, 6.97, 8.47], "O50": [5.94, 3.76, 6.73], "O51": [1.21, 10.8, 4.63], "O53": [10.15, 10.65, 5.31], "O54": [0.07, 0.7, 0.68], "O55": [1.95, 4.37, 11.53], "O57": [7.34, 9.92, 5.47], "O58": [4.86, 1.73, 3.64], "O59": [4.97, 8.78, 4.02], "O60": [5.95, 6.33, 10.5], "O61": [2.24, 4.85, 3.44], "O62": [5.14, 6.1, 7.65], "O63": [10.04, 5.23, 3.93], "Sr64": [5.74, 11.18, 4.02], "Sr65": [5.7, 8.23, 6.15], "Sr68": [3.78, 5.41, 0.6], "Sr69": [1.67, 0.55, 9.03], "Sr71": [9.24, 6.35, 7.17], "Sr72": [0.38, 4.01, 4.92], "Sr73": [6.3, 2.65, 1.71], "Sr76": [3.76, 7.73, 9.34], "Sr77": [6.82, 11.34, 7.51], "Sr79": [8.64, 5.65, 11.01], "Sr82": [1.96, 2.16, 0.87], "Sr83": [0.2, 5.5, 1.64], "Ti85": [7.49, 1.48, 10.43], "Ti86": [1.59, 7.49, 6.74], "Ti89": [9.51, 3.65, 3.27], "Ti92": [11.58, 3.24, 8.24], "Ti94": [11.54, 10.43, 6.51], "Ti95": [3.41, 10.15, 7.36], "Ti96": [6.03, 5.2, 8.94], "Ti97": [5.64, 2.58, 5.12], "Ti98": [8.71, 10.1, 4.38], "Ti99": [2.18, 8.3, 0.86], "Ti100": [4.67, 8.59, 2.36], "Ti101": [2.83, 6.48, 4.11], "Ti102": [-0.01, 10.74, 0.3], "Ti103": [1.22, 5.39, 10.25], "Al106": [6.0, 7.74, 11.62]}}, {"charge": "+1", "unpaired_electrons": 2, "carriers": "some trapped elsewhere in the film", "lowest_of_the_charges_tried_at_fermi_levels": "above 3.82 eV", "formation_energy_in_r2scan_ev": -3.59, "correction_included_in_hse06_ev": 0.33, "bonds_of_the_added_Al": "O at 1.72, O at 1.74, O at 1.76, O at 1.79 Å", "atoms_with_most_spin": [{"atom": "Ti101", "spin": 0.83, "from_the_added_atom_angstrom": 5.2, "bonds": "O at 1.92, O at 1.98, O at 2.00, O at 2.05, O at 2.16 Å"}, {"atom": "Ti99", "spin": 0.79, "from_the_added_atom_angstrom": 3.7, "bonds": "O at 1.93, O at 2.02, O at 2.03, O at 2.06, O at 2.11, O at 2.15 Å"}], "other_minima": [{"uncorrected_energy_over_this_in_hse06_ev": 0.7, "unpaired_electrons": 0}, {"uncorrected_energy_over_this_in_hse06_ev": 1.04, "unpaired_electrons": 0}], "unpaired_electrons_tried_in_either_method": [0, 2], "starts": {"HSE06": 3, "r²SCAN": 39}, "largest_force_ev_per_angstrom": 0.022, "relaxed_positions_of_atoms_that_moved_over_0.15_angstrom": {"O1": [4.59, 10.92, 6.3], "O2": [10.39, 4.26, 7.32], "O4": [7.77, 3.11, 10.95], "O5": [8.21, 11.37, 3.27], "O6": [7.68, 5.04, 8.6], "O7": [0.57, 7.9, 2.13], "O8": [5.94, 0.98, 9.3], "O9": [1.7, 5.92, 5.96], "O10": [5.49, 10.02, 1.83], "O11": [1.82, 10.94, 7.12], "O12": [8.99, 8.6, 3.31], "O14": [5.88, 7.17, 1.75], "O15": [3.75, 10.24, 9.09], "O16": [1.66, 8.14, 4.64], "O17": [1.56, 9.85, -0.04], "O18": [10.95, 3.15, 2.3], "O19": [4.36, 8.38, 11.66], "O20": [3.56, 1.82, 7.88], "O21": [8.45, 1.2, 8.6], "O22": [6.31, 0.7, 0.25], "O26": [9.12, 7.49, 9.33], "O27": [6.59, 8.87, 8.31], "O29": [1.97, 6.94, 11.16], "O30": [11.01, 1.97, 9.4], "O33": [2.79, 9.7, 2.41], "O34": [6.41, 3.94, 4.06], "O36": [10.81, 11.56, 7.72], "O37": [3.13, 7.15, 2.29], "O38": [9.56, 2.55, 4.64], "O40": [3.22, 8.35, 7.01], "O41": [9.64, 6.9, 1.31], "O43": [7.2, 8.87, 11.15], "O44": [8.86, 10.33, 9.19], "O48": [1.39, 7.01, 8.51], "O50": [5.95, 3.82, 6.6], "O51": [1.15, 10.89, 4.63], "O53": [10.11, 10.64, 5.34], "O55": [1.97, 4.38, 11.5], "O57": [7.32, 9.83, 5.47], "O58": [4.92, 1.61, 3.61], "O59": [4.85, 8.7, 4.11], "O60": [6.02, 6.28, 10.68], "O61": [2.2, 4.83, 3.43], "O62": [5.02, 6.19, 7.97], "O63": [10.04, 5.26, 3.88], "Sr64": [5.7, 11.09, 4.05], "Sr65": [5.68, 8.1, 6.22], "Sr68": [3.77, 5.43, 0.67], "Sr69": [1.66, 0.58, 8.99], "Sr72": [0.34, 4.05, 4.93], "Sr73": [6.29, 2.65, 1.7], "Sr74": [8.35, 2.85, 6.86], "Sr76": [3.68, 7.76, 9.39], "Sr77": [6.83, 11.3, 7.52], "Sr78": [7.77, 10.62, 1.0], "Sr79": [8.65, 5.63, 11.02], "Sr82": [1.98, 2.17, 0.87], "Sr83": [0.25, 5.53, 1.64], "Ti86": [1.55, 7.52, 6.75], "Ti89": [9.5, 3.68, 3.23], "Ti91": [7.91, 8.83, 9.46], "Ti94": [11.52, 10.45, 6.52], "Ti95": [3.42, 10.16, 7.36], "Ti96": [6.0, 5.24, 9.08], "Ti97": [5.64, 2.48, 5.04], "Ti98": [8.68, 10.09, 4.39], "Ti99": [2.18, 8.29, 0.91], "Ti100": [4.61, 8.56, 2.42], "Ti101": [2.8, 6.58, 4.22], "Ti103": [1.23, 5.4, 10.22], "Ti105": [6.0, 5.15, 5.4], "Al106": [6.01, 7.75, 11.7]}}]}